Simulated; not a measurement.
{"formula": "MgSiP2", "space_group": "I-42d", "property": "the gap in a hybrid that is tuned to an exact condition in this crystal", "method": {"name": "an optimally tuned hybrid, starting from the crystal as relaxed in r²SCAN", "program": "Our DFT code; Quantum ESPRESSO 7.5 and the patched development version 8.0dev_s227 for the tuning; Wannier90 4.0.3", "run_in": "an optimally tuned hybrid", "in_general": "It is a PBE-based variant of Wing et al.'s hybrid (arXiv:2012.03278). Exact exchange has a share 1/ε∞ at long range. At short range it is tuned until removing an electron from a valence Wannier function costs its level's depth. Elements beyond Ni bring spin–orbit coupling. On 16 simple solids' measured cells, ours missed measured gaps by 0.13 eV on average, 0.4 at worst, allowing for omitted zero-point motion. Quantum ESPRESSO gives the energies, Wannier90 the function, pydefect the images' term and our DFT code the bands. Our own scripts find the share and the function's level and spread, and take spin–orbit coupling and off-mesh edges from a simpler hybrid.", "caveats": ["With r²SCAN's permittivity in place of a hybrid's, this version's gaps lay 0.1 eV under the published method's on average in 16 solids, and 0.3 eV under at most."]}, "notes": ["The crystal as relaxed in r²SCAN was calculated, with no atom moved, in a hybrid based on PBE whose share of exact exchange changes smoothly with the distance between electrons, from one value to another, and is half-way at 1.3 Å. That distance, set by a range parameter of 0.2 per bohr, is held fixed. Quantum ESPRESSO and Wannier90 tuned the share, and our DFT code gave the bands.", "The share at short range was tuned on a Wannier function of the topmost isolated valence bands (6 per formula unit), the one whose mean level was highest in a first trial. Its centre is at P, and its spread is 2.96 Å²."], "values": {"band_gap_by_the_optimally_tuned_hybrid_in_eV": 2.22, "excess_of_the_least_direct_gap_over_the_band_gap_by_the_optimally_tuned_hybrid_in_eV": 0, "tuned_share_of_exact_exchange_at_short_range_in_%": 25.3, "spread_of_the_Wannier_function_that_it's_tuned_on_in_Å²": 2.96}, "structure": {"cell": {"a": 5.721, "c": 10.195}, "sites": [["Mg", "4a", 0, 0, 0], ["Si", "4b", 0, 0, 0.5], ["P", "8d", 0.2927, 0.25, 0.125]], "relaxed_in": "r²SCAN", "starting_structure": "a calculated one from the Open Quantum Materials Database"}, "notes_on_the_results": {"notes": ["At long range the share is 13.0%, the inverse of the electronic permittivity, which by perturbation theory in r²SCAN is 7.72, the mean of the principal values 7.61, 7.61 and 7.92.", "In exact theory, taking an electron out of the highest filled level costs just that level's depth. A solid's bands are too spread out to show whether a hybrid obeys this, so it is asked of the function. In a cell of 40 atoms, with 0.29 eV added for the hole's periodic images, taking the electron out cost 0.01 eV more than the depth at a share of 25%, and 0.06 eV less than the depth at a share of 29%. A straight line through those gives the tuned share, 25.3%. An error of a tenth in the images' term would move that by 1.8 points.", "Band gap in the tuned hybrid, without spin–orbit coupling: 2.22 eV, direct, at Γ."]}, "run_times": {"this_calculation": ["Our DFT code, r²SCAN DFPT permittivity and Born charges with their ground state (8 atoms, 5×5×5 k-mesh, 6×6×6 k-mesh for the field's response in a reduced basis): 29 s on 16 vCPUs (AMD EPYC).", "pydefect, image-charge correction: 2 s on 4 vCPUs (AMD EPYC).", "Our DFT code, PBE-based global hybrid single point with band energies (8 atoms, 75 k-points, bands at 3 k-points): 23 s on 16 vCPUs (AMD EPYC).", "Our DFT code, range-separated hybrid single point (8 atoms, 75 k-points): 23 s on 16 vCPUs (AMD EPYC)."]}}